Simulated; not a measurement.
{"material": "amorphous SiO₂/largely crystalline HfO₂ with an oxide layer of 75% Ag and 25% Mg", "family": "dipole layers between amorphous silica and largely crystalline hafnia", "design": {"dopant": "Mg", "codopant": "Ag", "share": 75}, "added_cations_1e14_per_cm2": {"Ag": 5.44, "Mg": 1.81}, "method": "Learned potentials made this structure. NEP89 quenched the two films, and PET-MAD relaxed them, and then, with every mass set to 25 u, melted the middle of the stack at 5000 K, held it at 3200 K for 4.5 ps, cooled it to 1400 K in 9 ps and then to 100 K, and relaxed it. r²SCAN at 500 eV (PAW, Γ point, dipole correction) then relaxed it for up to 12 steps, towards 0.12 eV/Å. Atoms tagged 0 stayed where the potentials put them, and those tagged 2 moved as one body. The undoped stacks' and crystalline oxides' values were calculated beforehand in the DFT code, with the same PAW files. A threshold shift is the vacuum step of a blank, which is the same stack with a layer of HfO₂, less this stack's.", "check_against_measurements": "This method missed its check: for six elements, differences between mean shifts were 0.32 V off, where 0.25 was allowed and predicting no change gives 0.44. That supports a large change's direction, and not its size. The other quantities are unchecked. No measured shift was compared for Ag.", "limits": "There is no silicon channel, gate metal or fixed charge, and the layer was put at the interface by hand. The potentials have no explicit long-range electrostatics. PET-MAD's energies favour large dipoles more than r²SCAN's do, so it probably exaggerates differences between layers. The slab's free faces can set its gap. The melt's height is fixed by an assumed volume for each oxide, which the added thickness mostly repeats.", "note": "This is one small glass. Its step scatters from glass to glass by 0.6 to 1.2 V, depending on the layer, so only the mean of many is a prediction. A state's shares are as the DFT code divides it among the atoms, and another division would give other shares.", "zero_of_the_shifts": "The blank only adds HfO₂ to HfO₂, which should shift nothing, yet its vacuum step lies 0.26 ± 0.05 V from that of the stack with no layer, for an unknown cause. So the zero of these shifts is unsure by about that much, and those from the blank were mostly more negative than the measured ones.", "threshold_shift_of_all_cells_V": {"mean": -0.831, "standard_error": 0.078, "cells": 123, "mean_from_the_stack_with_no_layer": -0.569}, "r2SCAN": {"vacuum_step_hafnia_less_silica_eV": -0.661, "slab_gap_eV": 2.406, "highest_filled_state_shares": {"Si": 0.03, "O": 0.41, "Hf": 0.0, "Ag": 0.56, "Mg": 0.0}, "lowest_empty_state_shares": {"Si": 0.05, "O": 0.44, "Hf": 0.02, "Ag": 0.48, "Mg": 0.0}, "threshold_shift_V": -0.818, "largest_force_left_eV_per_angstrom": 0.087, "dopants": {"Ag": {"effective_coordination_number": 3.27, "oxygen_bond_angstrom": 2.309, "share_of_its_oxygens_on_Si": 0.93, "share_of_its_oxygens_on_Hf": 0.29}, "Mg": {"effective_coordination_number": 4.26, "oxygen_bond_angstrom": 2.033, "share_of_its_oxygens_on_Si": 0.25, "share_of_its_oxygens_on_Hf": 0.88}}, "Si_O_Si_bridges": 39, "oxygens_on_one_Si": 18, "O_O_bonds": 0}, "structure_from_the_learned_potentials": {"cell_angstrom": [10.5, 10.5, 28.0], "elements": "Si O Si O O O O O O Si O O Si O O O Si O O O Si O O O Si O O O O O Si O Si Si Si Si Si Si O O O O O Si Si O O O Si O O Si O Si Si O O Si O Si O O O O Si O O O O O Si O O Hf O O O O O O O O Hf Hf O Hf O O Hf O O O O O O O O O Hf Hf Hf Hf Hf Hf Hf O Hf O O O O O Hf Hf Hf Hf O O O Hf O O O Hf O O O Hf O O O O O Hf Hf O O O O Hf O Hf O O Ag O Ag O Ag O Ag Ag O Ag Mg O Mg", "tags": "0010100110000100011111110000010100001110001101101101011001100100011011102112212211121121212121122212121112211112112122112222112222121221121212211111111111111", "positions_angstrom": [[4.132, 8.754, 5.705], [2.688, 8.373, 5.003], [0.468, 1.414, 14.81], [7.721, 10.191, 6.066], [8.359, 10.078, 13.621], [3.812, 10.216, 6.313], [1.936, 1.716, 5.823], [4.851, 4.659, 10.348], [6.471, 8.257, 13.67], [5.612, 3.394, 6.417], [0.353, 2.418, 7.913], [10.269, 0.332, 6.419], [8.254, 7.881, 8.24], [9.474, 2.921, 10.093], [8.756, 3.938, 7.675], [3.432, 5.638, 8.123], [9.342, 2.672, 8.506], [2.156, 2.184, 10.474], [4.418, 1.659, 15.503], [4.781, 1.982, 9.939], [3.609, 6.407, 15.25], [7.013, 3.244, 10.355], [8.29, 1.957, 12.294], [1.38, 6.238, 9.672], [0.407, 1.832, 6.375], [3.043, 1.366, 8.093], [9.001, 9.326, 8.223], [4.945, 4.82, 5.993], [0.233, 7.231, 5.324], [3.943, 7.687, 14.256], [9.237, 6.753, 5.763], [3.432, 7.857, 9.657], [8.638, 3.799, 6.048], [2.546, 6.866, 8.748], [3.883, 5.871, 6.568], [1.753, 7.31, 5.85], [3.338, 8.884, 10.913], [8.14, 1.183, 13.696], [4.642, 8.522, 11.826], [9.83, 2.774, 5.548], [2.514, 5.866, 5.673], [5.71, 3.415, 8.021], [4.488, 2.305, 12.847], [4.958, 1.346, 13.972], [7.04, 8.724, 5.847], [7.206, 5.534, 14.236], [1.233, 2.834, 14.696], [8.46, 1.379, 8.029], [5.538, 3.371, 9.659], [9.939, 7.509, 12.632], [4.424, 7.41, 6.593], [7.629, 8.925, 14.593], [5.634, 8.903, 5.043], [6.39, 5.491, 15.638], [8.332, 3.211, 11.256], [9.16, 6.843, 7.386], [8.917, 5.226, 5.335], [3.301, 1.368, 9.713], [8.067, 7.332, 9.72], [3.354, 1.25, 6.524], [6.888, 8.104, 7.368], [3.369, 10.351, 10.282], [7.098, 3.296, 5.752], [4.581, 2.198, 6.013], [8.854, 0.055, 7.179], [4.696, 10.237, 13.794], [6.636, 1.476, 14.322], [1.863, 7.658, 7.47], [0.75, 6.23, 17.25], [7.08, 4.28, 16.51], [4.918, 8.668, 13.419], [8.114, 7.74, 5.1], [9.142, 1.507, 22.943], [4.496, 9.76, 19.018], [7.856, 4.95, 19.257], [6.334, 1.504, 22.993], [9.143, 5.009, 22.94], [2.83, 8.546, 19.305], [1.404, 3.256, 21.181], [3.899, 8.505, 22.944], [4.08, 10.363, 17.186], [10.084, 3.789, 17.267], [8.978, 5.939, 13.506], [10.438, 10.254, 22.569], [1.056, 0.819, 16.212], [3.825, 3.552, 18.861], [3.894, 1.512, 22.939], [5.152, 5.164, 18.702], [7.771, 1.506, 21.47], [6.385, 10.362, 18.367], [3.935, 6.755, 20.984], [0.633, 0.34, 13.618], [9.149, 8.507, 22.943], [5.373, 2.418, 18.083], [3.503, 6.852, 16.792], [3.891, 5.009, 22.944], [6.332, 5.005, 22.994], [3.928, 3.262, 20.984], [7.17, 3.185, 18.383], [5.188, 6.756, 22.57], [6.949, 6.72, 18.491], [2.522, 5.007, 21.468], [0.72, 8.852, 13.366], [10.135, 7.828, 16.618], [3.611, 6.732, 18.738], [6.654, 3.256, 21.18], [10.44, 6.756, 22.565], [0.992, 8.285, 15.152], [7.99, 1.641, 19.418], [9.735, 9.512, 17.596], [2.698, 3.451, 17.108], [9.18, 3.255, 20.986], [1.097, 4.555, 16.083], [6.073, 0.783, 16.607], [7.77, 5.006, 21.469], [2.786, 1.419, 16.936], [9.182, 10.254, 20.986], [1.084, 5.006, 22.991], [8.758, 7.82, 14.976], [8.408, 10.206, 18.842], [1.083, 1.505, 22.997], [6.34, 8.507, 22.995], [6.657, 10.255, 21.178], [5.183, 3.256, 22.567], [5.278, 7.938, 18.87], [6.988, 9.7, 15.832], [6.658, 6.757, 21.183], [5.19, 10.254, 22.568], [1.407, 10.256, 21.181], [3.933, 10.253, 20.987], [7.785, 8.429, 19.407], [9.183, 6.757, 20.983], [2.57, 5.067, 19.357], [2.526, 8.507, 21.47], [2.52, 1.506, 21.47], [2.948, 1.557, 19.003], [2.296, 5.605, 14.808], [1.41, 6.758, 21.176], [4.846, 5.301, 15.088], [10.434, 3.255, 22.57], [8.743, 4.597, 11.978], [7.775, 8.506, 21.471], [1.09, 8.504, 22.993], [8.768, 6.777, 17.645], [2.196, 2.73, 12.639], [2.038, 8.699, 11.87], [4.774, 4.569, 12.65], [9.92, 4.916, 14.832], [6.246, 6.278, 10.193], [7.723, 1.865, 16.92], [9.688, 5.455, 9.567], [1.889, 4.217, 10.123], [9.299, 1.802, 14.719], [10.415, 7.956, 10.426], [8.776, 3.398, 15.883], [6.374, 6.79, 16.577], [9.797, 5.326, 18.459]]}, "structure_after_r2SCAN": {"cell_angstrom": [10.5, 10.5, 28.0], "elements": "Si O Si O O O O O O Si O O Si O O O Si O O O Si O O O Si O O O O O Si O Si Si Si Si Si Si O O O O O Si Si O O O Si O O Si O Si Si O O Si O Si O O O O Si O O O O O Si O O Hf O O O O O O O O Hf Hf O Hf O O Hf O O O O O O O O O Hf Hf Hf Hf Hf Hf Hf O Hf O O O O O Hf Hf Hf Hf O O O Hf O O O Hf O O O Hf O O O O O Hf Hf O O O O Hf O Hf O O Ag O Ag O Ag O Ag Ag O Ag Mg O Mg", "tags": "0010100110000100011111110000010100001110001101101101011001100100011011102112212211121121212121122212121112211112112122112222112222121221121212211111111111111", "positions_angstrom": [[4.132, 8.754, 5.705], [2.688, 8.373, 5.003], [0.52, 1.45, 14.66], [7.721, 10.191, 6.066], [8.504, 10.058, 13.54], [3.812, 10.216, 6.313], [1.936, 1.716, 5.823], [4.872, 4.656, 10.338], [6.531, 8.319, 13.519], [5.612, 3.394, 6.417], [0.353, 2.418, 7.913], [10.269, 0.332, 6.419], [8.254, 7.881, 8.24], [9.513, 2.908, 10.08], [8.756, 3.938, 7.675], [3.432, 5.638, 8.123], [9.342, 2.672, 8.506], [2.155, 2.215, 10.451], [4.466, 1.703, 15.35], [4.79, 1.977, 9.918], [3.647, 6.398, 15.095], [7.036, 3.22, 10.309], [8.33, 1.906, 12.2], [1.383, 6.27, 9.684], [0.407, 1.832, 6.375], [3.043, 1.366, 8.093], [9.001, 9.326, 8.223], [4.945, 4.82, 5.993], [0.233, 7.231, 5.324], [4.026, 7.692, 14.157], [9.237, 6.753, 5.763], [3.442, 7.892, 9.594], [8.638, 3.799, 6.048], [2.546, 6.866, 8.748], [3.883, 5.871, 6.568], [1.753, 7.31, 5.85], [3.338, 8.902, 10.857], [8.213, 1.159, 13.613], [4.656, 8.541, 11.736], [9.83, 2.774, 5.548], [2.514, 5.866, 5.673], [5.71, 3.415, 8.021], [4.588, 2.315, 12.695], [5.015, 1.358, 13.834], [7.04, 8.724, 5.847], [7.225, 5.553, 14.074], [1.266, 2.88, 14.584], [8.46, 1.379, 8.029], [5.547, 3.364, 9.651], [9.908, 7.525, 12.423], [4.424, 7.41, 6.593], [7.686, 8.925, 14.481], [5.634, 8.903, 5.043], [6.418, 5.499, 15.48], [8.352, 3.189, 11.209], [9.16, 6.843, 7.386], [8.917, 5.226, 5.335], [3.3, 1.393, 9.705], [8.065, 7.344, 9.721], [3.354, 1.25, 6.524], [6.888, 8.104, 7.368], [3.347, 10.378, 10.264], [7.098, 3.296, 5.752], [4.581, 2.198, 6.013], [8.854, 0.055, 7.179], [4.718, 10.252, 13.703], [6.695, 1.421, 14.204], [1.863, 7.658, 7.47], [0.819, 6.263, 17.136], [7.115, 4.308, 16.364], [4.963, 8.692, 13.316], [8.114, 7.74, 5.1], [9.185, 1.492, 22.756], [4.535, 9.755, 18.829], [7.902, 4.952, 19.088], [6.376, 1.49, 22.806], [9.186, 4.994, 22.754], [2.87, 8.536, 19.121], [1.446, 3.241, 20.995], [3.942, 8.49, 22.757], [4.124, 10.377, 17.008], [10.143, 3.816, 17.126], [9.012, 5.983, 13.393], [10.48, 10.239, 22.383], [1.1, 0.815, 16.045], [3.871, 3.549, 18.685], [3.936, 1.497, 22.752], [5.201, 5.157, 18.539], [7.814, 1.492, 21.284], [6.42, 10.364, 18.204], [3.978, 6.74, 20.798], [0.689, 0.425, 13.433], [9.192, 8.493, 22.757], [5.42, 2.412, 17.923], [3.534, 6.827, 16.636], [3.934, 4.994, 22.758], [6.375, 4.99, 22.808], [3.971, 3.248, 20.798], [7.214, 3.181, 18.239], [5.23, 6.741, 22.383], [6.981, 6.715, 18.302], [2.565, 4.992, 21.282], [0.623, 8.922, 13.19], [10.187, 7.817, 16.467], [3.648, 6.723, 18.576], [6.696, 3.241, 20.994], [10.483, 6.741, 22.379], [0.962, 8.304, 14.936], [8.026, 1.624, 19.24], [9.798, 9.488, 17.438], [2.752, 3.457, 16.939], [9.222, 3.24, 20.8], [1.162, 4.586, 15.968], [6.11, 0.802, 16.454], [7.813, 4.992, 21.283], [2.826, 1.425, 16.761], [9.225, 10.24, 20.799], [1.127, 4.992, 22.805], [8.784, 7.784, 14.831], [8.447, 10.191, 18.66], [1.126, 1.49, 22.81], [6.383, 8.493, 22.809], [6.7, 10.24, 20.991], [5.226, 3.242, 22.381], [5.318, 7.936, 18.683], [7.091, 9.704, 15.732], [6.701, 6.742, 20.997], [5.233, 10.24, 22.382], [1.45, 10.242, 20.995], [3.976, 10.238, 20.8], [7.832, 8.419, 19.217], [9.226, 6.743, 20.797], [2.608, 5.052, 19.179], [2.569, 8.492, 21.283], [2.562, 1.492, 21.284], [2.985, 1.555, 18.824], [2.327, 5.621, 14.636], [1.452, 6.743, 20.989], [4.872, 5.276, 14.936], [10.476, 3.24, 22.383], [8.759, 4.576, 11.92], [7.818, 8.492, 21.284], [1.133, 8.49, 22.806], [8.798, 6.763, 17.451], [2.291, 2.858, 12.577], [2.015, 8.7, 11.779], [4.836, 4.622, 12.617], [9.975, 4.995, 14.723], [6.272, 6.254, 10.169], [7.757, 1.893, 16.757], [9.692, 5.53, 9.739], [1.861, 4.242, 10.119], [9.353, 1.822, 14.614], [10.469, 8.15, 10.244], [8.825, 3.445, 15.753], [6.388, 6.815, 16.395], [9.845, 5.353, 18.327]]}, "run_times": ["melt and quench of 2 cells with the learned potential PET-MAD, 64 runs (157 atoms): 2,581 to 6,597 s each on 4 vCPUs (AMD EPYC, Intel Xeon).", "r²SCAN relaxation, 125 runs (157 atoms): 120 to 1,118 s each on 16 vCPUs (AMD EPYC, Intel Xeon).", "HSE06 single point, 4 runs (157 atoms): 373 to 488 s each on 16 vCPUs (AMD EPYC)."]}